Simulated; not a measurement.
{"material": "amorphous B₅₁N₃₅C₁₄ at 2.341 g/cm³", "nominal_atomic_percent": {"B": 51.0, "C": 14.0, "N": 35.0}, "how_its_cells_were_made": "Learned potentials (NEPs) cooled 6 melts of about 100 atoms (starting temperature 3900 to 4500 K) at 8.5 to 38 K/ps, at the stated density. Of several coolings of each, the amorphous one of lowest energy was annealed by the learned potential PET-MAD. The amorphous ones were 6 from NEP89. VASP, in r²SCAN+rVV10 without spin, then relaxed each glass's atoms at 0 K. Springs hindered gas molecules from forming while it was hot. The density is an input. So fast a quench leaves far more dangling bonds than a real film has, and the composition may really crystallise or unmix.", "cell": "Number 4 of 6. One cell's values scatter about the glass's.", "atoms_in_the_cell": {"B": 51, "C": 14, "N": 35}, "structure": {"method": "A learned potential's quench, last relaxed in r²SCAN+rVV10 by our DFT code.", "cubic_cell_side_angstrom": 9.503, "positions_angstrom": {"B": [[5.67, 8.29, 3.63], [1.27, 0.66, 5.41], [1.08, 6.17, 7.44], [2.36, 7.78, 5.89], [5.66, 5.61, 3.73], [3.8, 1.44, 0.72], [1.63, 2.63, 9.22], [6.26, 1.32, 5.54], [6.85, 7.71, 5.44], [7.06, 4.7, 8.64], [3.33, 3.01, 7.46], [7.11, 3.76, 1.19], [3.9, 8.63, 9.11], [1.46, 4.26, 3.14], [8.5, 8.83, 3.95], [7.91, 1.84, 3.74], [5.31, 8.35, 7.22], [9.11, 2.3, 0.9], [9.5, 7.2, 9.22], [5.13, 6.22, 0.54], [1.06, 3.65, 6.99], [4.5, 7.01, 5.16], [3.26, 5.11, 1.82], [4.82, 2.31, 1.75], [5.44, 1.32, 2.94], [5.41, 3.86, 1.44], [8.84, 9.27, 1.09], [3.65, 2.83, 2.93], [7.83, 7.96, 7.55], [1.53, 0.78, 1.32], [6.86, 0.69, 7.8], [4.16, 3.51, 5.04], [4.37, 0.84, 7.23], [5.54, 2.59, 8.46], [3.66, 9.17, 2.15], [6.95, 1.28, 0.7], [8.14, 5.8, 6.35], [8.86, 1.61, 6.61], [1.53, 8.69, 3.75], [3.88, 0.71, 4.67], [9.46, 6.62, 3.19], [4.75, 4.74, 7.63], [6.3, 3.44, 4.13], [8.46, 4.25, 6.4], [6.71, 8.35, 0.12], [2.82, 5.29, 6.15], [0.48, 8.66, 7.25], [0.56, 1.59, 4.13], [9.42, 4.67, 9.48], [7.58, 6.2, 1.31], [1.99, 6.3, 1.93]], "C": [[2.07, 8.98, 2.25], [0.15, 7.91, 1.06], [4.33, 6.08, 8.35], [7.61, 4.18, 3.85], [3.87, 4.13, 6.48], [1.44, 7.78, 1.55], [7.23, 5.43, 3.38], [4.72, 9.49, 3.3], [0.52, 3.09, 3.59], [7.94, 4.89, 0.47], [2.41, 9.15, 5.02], [8.65, 3.22, 3.68], [3.97, 7.06, 9.05], [6.42, 6.94, 0.62]], "N": [[1.48, 5.04, 6.63], [6.59, 8.67, 8.03], [5.04, 6.9, 3.8], [0.4, 0.5, 6.6], [3.2, 6.59, 5.66], [7.37, 1.22, 6.51], [4.02, 9.43, 0.74], [5.76, 4.0, 8.39], [4.93, 0.9, 5.88], [1.36, 7.57, 6.91], [1.08, 5.71, 2.89], [7.71, 2.45, 1.21], [6.48, 1.54, 8.83], [7.88, 7.22, 6.33], [7.07, 8.37, 4.21], [4.13, 9.04, 7.74], [4.6, 5.08, 1.3], [0.15, 7.94, 3.84], [9.02, 8.27, 8.28], [0.47, 5.91, 8.75], [0.43, 3.32, 0.22], [8.07, 6.28, 2.72], [0.12, 0.96, 1.13], [2.34, 1.68, 0.54], [9.27, 3.04, 6.61], [7.39, 9.39, 0.89], [2.8, 4.0, 2.63], [5.17, 4.3, 4.26], [7.64, 4.93, 7.35], [3.62, 2.32, 4.33], [6.45, 1.91, 4.11], [8.8, 0.76, 3.82], [5.48, 7.62, 6.02], [4.26, 2.06, 8.04], [1.98, 2.93, 7.85]]}}, "density": {"method": "It's an input.", "g_per_cm3": 2.34}, "pressure": {"method": "The static pressure at that density, in r²SCAN+rVV10 by our DFT code.", "known_error": "It was within 1.5 GPa of VASP's in 19 films. It depends on the quench, and isn't a prediction of a deposited film's stress.", "gpa": -2.4}, "thermal_conductivity": {"method": "Calculated by the harmonic theory of Allen and Feldman, in r²SCAN+rVV10 without spin, by our plane-wave PAW DFT code. That relaxed the cell's atoms again at its volume, to 0.003 eV/Å, and found its force constants by perturbation theory, at 500 eV and the k-point (¼, ¼, ¼). They were interpolated to 4×4×4 wavevectors, with the long-ranged forces of the Born charges. A mode's diffusivity sums its couplings to the others by the heat flux, and we gave that sum's delta function a Gaussian's standard deviation of 2.3 meV, which is four spacings of the lower half of the modes. The modes have Bose–Einstein statistics, and the structure is frozen at every temperature. Anharmonicity, the long free paths of sound waves, any electrons' heat and a film's interfaces are left out.", "known_error": "It failed its check, and can read far too low. For 17 films of silicon nitride, silicon and carbon at room temperature, it gave a median 0.7 of the measured value, and 0.4 to 1.0 for eight in ten. It told them apart no better than one constant does. Hydrogenated silicon came out at a third of the measured value, and a bulk diamond-like carbon at under a tenth. Three carbon films read 0.8 to 1.5 at room temperature, and 0.4 to 0.9 at 100 K.", "cautions": ["Some of these results are doubtful; see the notes after them."], "at_300_k_w_per_m_k": 1.64, "along_x_y_and_z_at_300_k_w_per_m_k": [1.68, 2.21, 1.04], "by_temperature_w_per_m_k": {"100 K": 0.433, "150 K": 0.77, "200 K": 1.1, "250 K": 1.4, "300 K": 1.64, "400 K": 2.01, "500 K": 2.25, "600 K": 2.42}, "notes_on_the_results": {"cautions": ["In this cell, halving or doubling the Gaussian changes the value at 100 K by 16%."]}}, "dielectric_response": {"method": "Perturbation theory in r²SCAN+rVV10 by our DFT code, on a shifted 2×2×2 mesh, with the ions' part from the harmonic modes at Γ. One soft mode can dominate that part in a cell.", "known_error": "These weren't checked against measurements, and defect levels in a quenched cell's gap can inflate them. In 16 cells the electronic constant was a median 7% above that of a method in VASP, and the static one 11%.", "electronic_dielectric_constant": 6.09, "static_dielectric_constant": 9.07, "mean_born_charges_e": {"B": 1.89, "C": -1.14, "N": -2.3}}, "run_times": ["r²SCAN+rVV10 relaxation, perturbation theory with a field and Allen–Feldman sums in our DFT code (100 atoms): 416 s on 16 vCPUs (AMD EPYC)."]}